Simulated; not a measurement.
{"formula": "Hf9W4Ni", "space_group": "P6_3/mmc", "property": "Bader charges", "method": {"name": "r²SCAN, with Bader's analysis of the density", "program": "our DFT code", "known_error": "In our tests on over 100 crystals, our DFT code's and VASP's mean charges of an element differed by 0.01 e in the median, and by about 0.3 e at most, in perchlorates, where our DFT code's match a calculation with all the electrons."}, "notes": ["Sites are numbered by element in the order of the structure's list, and are given only where an element's atoms differ by 0.05 e or more.", "A Bader charge is not an oxidation state: in a salt it's usually smaller, and in an alloy it also counts how the atoms share the space.", "Our own script averages the atoms' charges, and gives any maximum of the density on a bond between two like atoms of a non-metal or metalloid to those atoms.", "Electrons between the atoms, as in an electride, count as an atom's unless the density has a maximum there.", "The values leave out spin–orbit coupling."], "structure": {"cell": {"a": 8.684, "c": 8.437}, "sites": [["Hf", "6h", 0.542, 0.084, 0.25], ["Hf", "12k", 0.2, 0.4, 0.0588], ["W", "2a", 0, 0, 0], ["W", "6h", 0.8886, 0.7772, 0.25], ["Ni", "2c", "1/3", "2/3", 0.25]], "relaxed_in": "r²SCAN", "starting_structure": "a calculated one from the Materials Project"}, "values": {"mean_charges_e": {"Hf": 0.93, "W": -1.52, "Ni": -2.32}, "charges_of_unlike_sites_e": {"Hf1": 0.68, "Hf2": 1.06, "W1": -0.77, "W2": -1.76}, "mean_basin_volumes_Å3": {"Hf": 17.8, "W": 23.3, "Ni": 21.9}}, "ground_state": {"method": "r²SCAN", "program": "our DFT code", "energy_above_hull_meV_per_atom": 0, "magnetic_order": "none"}, "run_times": {"this_property": ["Our DFT code, r²SCAN single point with Bader charges (28 atoms, 6×6×6 k-mesh): 82 s on 16 vCPUs (AMD EPYC)."]}}